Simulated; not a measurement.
{"formula": "BaB12H12", "space_group": "P31c", "property": "Seebeck coefficient against doping and temperature", "of": {"carriers": "holes"}, "method": {"name": "Boltzmann equation at a constant relaxation time, on HSE06's bands with spin–orbit coupling, as our own script fitted them to its levels and r²SCAN's", "program": "The DFT code and BoltzTraP2 26.3.1", "known_error": "In our only tests with gaps over 1 eV in r²SCAN, on three oxides and TiCoSb, whose gaps reach 2.2 eV, it fell short of all 14 measured coefficients, typically by a third."}, "notes": ["BoltzTraP2 interpolated the bands from 19 k-points that symmetry leaves distinct, and misses further points near the edges by about 6 meV.", "Each mass is that of one parabolic band with as many holes and the same conductivity or Seebeck coefficient.", "The values without an axis are for grains of all orientations side by side.", "While one sign of carrier conducts, the coefficient depends on how the relaxation time changes with energy, and not on its length. The second set of values has scattering in proportion to the density of states, which in doped crystals missed measurements by more, nearly always falling short, and sometimes had the wrong sign.", "Doping only moves the Fermi level in the static crystal's bands, which is crude at 10²¹ per cm³. Phonon drag and polarons are left out, and whether the crystal can be so doped or so heated isn't calculated.", "The remaining notes are on the crystal's structure and ground state.", "The gap in r²SCAN is typically 20 to 30% too narrow, by our tests."], "caution": "Some of these results are doubtful; see the notes after them.", "values": {"net_doping_per_cm3": [1e+18, 1e+19, 1e+20, 1e+21], "seebeck_coefficient_microvolt_per_K": {"300 K": [800, 601, 403, 205], "600 K": [855, 657, 458, 260], "900 K": [897, 699, 500, 303]}, "seebeck_coefficient_with_scattering_by_density_of_states_microvolt_per_K": {"300 K": [766, 567, 370, 178], "600 K": [845, 647, 449, 252], "900 K": [897, 698, 500, 304]}, "seebeck_coefficient_by_axis_microvolt_per_K": {"a": {"300 K": [797, 599, 400, 201], "600 K": [854, 655, 457, 258], "900 K": [899, 701, 502, 305]}, "c": {"300 K": [807, 608, 410, 214], "600 K": [859, 661, 462, 264], "900 K": [893, 694, 496, 297]}}, "conductivity_over_relaxation_time_1e18_per_ohm_m_s": {"300 K": [0.0022, 0.022, 0.21, 1.9], "600 K": [0.0011, 0.011, 0.11, 1.1], "900 K": [0.00082, 0.0081, 0.081, 0.78]}, "conductivity_over_relaxation_time_by_axis_1e18_per_ohm_m_s": {"a": {"300 K": [0.0024, 0.024, 0.23, 2.1], "600 K": [0.0012, 0.012, 0.12, 1.2], "900 K": [0.00088, 0.0088, 0.087, 0.84]}, "c": {"300 K": [0.0017, 0.017, 0.17, 1.6], "600 K": [0.00097, 0.0097, 0.096, 0.92], "900 K": [0.00069, 0.0069, 0.069, 0.66]}}, "fermi_level_below_the_valence_band_top_eV": {"300 K": [-0.2, -0.14, -0.08, -0.02], "600 K": [-0.44, -0.33, -0.21, -0.08], "900 K": [-0.7, -0.52, -0.35, -0.16]}, "conductivity_mass_in_electron_masses": {"300 K": [13, 13, 13, 15], "600 K": [25, 25, 25, 26], "900 K": [35, 35, 35, 36]}, "seebeck_mass_in_electron_masses": {"300 K": [11, 11, 11, 10], "600 K": [8.2, 8.2, 8.2, 7.9], "900 K": [7.6, 7.6, 7.6, 7.5]}, "highest_power_factor_over_relaxation_time_1e10_W_per_m_K2_s": {"300 K": 8.1, "600 K": 7.2, "900 K": 7.2}, "doping_at_that_power_factor_per_cm3": {"300 K": 1e+21, "600 K": 1e+21, "900 K": 1e+21}, "seebeck_coefficient_at_that_power_factor_microvolt_per_K": {"300 K": 205, "600 K": 260, "900 K": 303}, "gap_of_these_bands_eV": 6.96}, "structure": {"cell": {"a": 7.292, "c": 11.776}, "sites": [["Ba", "2b", "1/3", "2/3", -0.0003], ["B", "6c", 0.0848, 0.4711, 0.3477], ["B", "6c", 0.1365, 0.7194, 0.4023], ["B", "6c", 0.1797, 0.5448, 0.4887], ["B", "6c", 0.2121, 0.6998, 0.2613], ["H", "6c", 0.0016, 0.7596, 0.9223], ["H", "6c", 0.0739, 0.4586, 0.5706], ["H", "6c", 0.0902, 0.4223, 0.8249], ["H", "6c", 0.1243, 0.7243, 0.1816]], "relaxed_in": "r²SCAN", "starting_structure": "a calculated one from the Materials Project"}, "ground_state": {"method": "r²SCAN", "program": "dft", "energy_above_hull_meV_per_atom": 0, "magnetic_order": "none"}, "notes_on_the_results": {"notes": ["The holes are so heavy that they may hop rather than move in bands, which the calculation assumes.", "The bands are r²SCAN's, corrected by a fit to HSE06's own levels at 27 k-points. Near the edges the fit misses a point that is left out of it by about 6 meV, on average.", "The bands have a gap of 6.96 eV, against a gap of 6.26 eV in r²SCAN with spin–orbit coupling.", "Within 0.3 eV of their top, the valence bands have maxima at a point near k = (0.33, −0.17, 0.17) (one valley), at Γ (one valley, 0.03 eV lower), at a point near k = (0.67, −0.33, 0.39) (2 valleys, 0.04 eV lower), at a point near k = (0.18, −0.08, 0.06) (one valley, 0.09 eV lower) and further off at other points. Here k is in the reciprocal axes of the conventional cell. Near the valence band's top the fit misses one of HSE06's own levels by 91 meV, so a valley there may be only the fit's, and the holes' masses and coefficients may be well off. Valleys with a barrier of under 15 meV between them count as one.", "The highest power factor is sought among the dopings of 10¹⁷ to 10²¹ per cm³ that give the coefficient the carriers' own sign, and leave the Fermi level within 0.5 eV of the gap. At 300, 600 and 900 K it is still rising at one of those limits."]}, "run_times": {"this_property": ["r²SCAN+SOC single point with band energies, 3 runs (50 atoms, 32 k-points): from 22 s (bands at 4 k-points) to 1.9 min (bands at 45 k-points) on 16 vCPUs (Intel Xeon), summing to 3.0 min.", "Gaussian-process model of a hybrid's correction to the bands, 3 runs: 1 s each on 4 vCPUs (AMD EPYC), summing to 3 s.", "HSE06+SOC single point with band energies, 2 runs (50 atoms, 12 k-points, light settings): 4.9 min (bands at 5 k-points) and 10 min (bands at 18 k-points) on 32 vCPUs (Intel Xeon).", "BoltzTraP2, band interpolation and Boltzmann transport (50 atoms, 58 bands, 19 irreducible k-points): 4 s on 4 vCPUs (AMD EPYC).", "BoltzTraP2, band interpolation and search for valleys (50 atoms, 58 bands, 19 irreducible k-points): 2 s on 4 vCPUs (AMD EPYC).", "Together these used 9.0 vCPU-hours."]}}